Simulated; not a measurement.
{"formula": "RuRhPt6", "space_group": "P4/mmm", "property": "Mössbauer parameters", "of": {"nucleus": "99Ru"}, "method": {"name": "r²SCAN", "program": "dft", "known_error": "In our tests its isomer shifts missed 11 measured ones by 0.06 mm/s on average, of a range of 1.9."}, "notes": ["The parameters are for atoms at rest. Velocities are for the γ ray of 89.4 keV. The coupling is eQVzz, for the excited level's tabulated quadrupole moment Q of +231 mb (Stone, IAEA, INDC(NDS)-0833, 2021).", "The hyperfine field rests on the calculated magnetic order, leaves out its orbital and dipolar parts, which can be as large, and isn't given as a value. In our tests on two oxides, with parallel spins, it was 0.9 and 2.9 times the measured one.", "The isomer shift is against Ru metal, from the density at the nucleus by a straight line that is fitted to the measured shifts of 11 sites. Four of those are complex ions, which we calculated in salts of our own choice. We haven't compared this nucleus's calculated couplings with measured ones.", "Spin–orbit coupling is left out, which can move the gradients at and beside Pt. In our tests it moved some heavy elements' by next to nothing, and Bi's in Bi₂Se₃ by over half.", "The gradients are those of the magnetic state, whose order, uneven filling of the orbitals or slight distortion can give a site a gradient or an asymmetry that the structure's symmetry forbids.", "Where the asymmetry is near 1, the signs and Vzz's axis say little.", "The remaining notes are on the crystal's structure and ground state.", "The magnetic orders were compared without spin–orbit coupling, which is strong on Ru, and can change which is lowest.", "r²SCAN can give a metal moments that are too large, or that the real one lacks, and can choose the wrong order."], "values": {"sites": {"Ru": {"isomer_shift_mm_per_s": -0.39, "quadrupole_coupling_mm_per_s": -0.08, "Vzz_1e21_V_per_m2": -1.07, "asymmetry": 0.96, "Vzz_axis": "at right angles to c", "contact_hyperfine_field_T": null}}}, "structure": {"cell": {"a": 3.916, "c": 7.804}, "sites": [["Ru", "1a", 0, 0, 0], ["Rh", "1b", 0, 0, 0.5], ["Pt", "1c", 0.5, 0.5, 0], ["Pt", "1d", 0.5, 0.5, 0.5], ["Pt", "4i", 0, 0.5, 0.2482]], "relaxed_in": "r²SCAN", "starting_structure": "a calculated one from the Alexandria database"}, "ground_state": {"method": "r²SCAN", "program": "dft", "energy_above_hull_meV_per_atom": 25, "magnetic_order": "antiferromagnetic"}, "notes_on_the_results": {"notes": ["At Ru the calculation gives a contact hyperfine field of size 30.8 T.", "By Löwdin's projections, Ru's d orbitals hold 7.09 electrons, and dxy + dx²−y² − (dxz + dyz)/2 − dz² is −0.03, with z along the axis of Vzz. These counts move charge from anions to cations, so they compare only between sites with like neighbours, and to about 0.03 electron. A positive imbalance makes Vzz more positive, but uneven p orbitals, which aren't counted, often outweigh it."]}, "run_times": {"this_property": ["r²SCAN single point with electric field gradients, 2 runs (16 atoms, spin-polarised): 90 s (784 k-points) and 1.7 min (400 k-points) on 16 vCPUs.", "r²SCAN single point (16 atoms, 400 k-points, spin-polarised): 91 s on 16 vCPUs (AMD EPYC).", "Together these used 76 vCPU-minutes."]}}